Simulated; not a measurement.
{"formula": "SrY2S4", "space_group": "Fd-3m", "property": "band gap", "method": {"name": "HSE06, without phonons or spin–orbit coupling, but for the values that name the coupling", "program": "dft", "known_error": "In our tests on 150 semiconductors to which it gave 1 to 4 eV, HSE06 missed the measured gap by 0.3 eV on average, and was up to about 1 eV too narrow in ionic ones."}, "caution": "The crystal's structure or ground state is in some doubt; see the notes after the results.", "structure": {"origin_choice": 2, "cell": {"a": 11.644}, "sites": [["Sr", "8a", 0.125, 0.125, 0.125], ["Y", "16d", 0.5, 0.5, 0.5], ["S", "32e", 0.2646, 0.2646, 0.2646]], "relaxed_in": "r²SCAN+rVV10", "starting_structure": "a calculated one from the Open Quantum Materials Database"}, "values": {"band_gap_eV": 3.51, "gap_type": "indirect", "valence_top_at": "X", "conduction_bottom_at": "Γ", "least_direct_gap_eV": 3.61, "least_direct_gap_at": "Γ", "band_gap_with_spin_orbit_eV": 3.51}, "measured": ["Measured on SrY2S4 (orthorhombic, Pnma): band gap 3.1 eV."], "ground_state": {"method": "r²SCAN+rVV10", "program": "dft", "energy_above_hull_meV_per_atom": 107, "band_gap_eV": 2.86, "magnetic_order": "none"}, "notes_on_the_results": {"notes": ["Spin–orbit coupling doesn't change the gap in r²SCAN on this structure, and so is taken not to change HSE06's.", "The remaining notes are on the crystal's structure and ground state.", "The crystal lies 107 meV per atom above another structure of this formula, one from the Materials Project in space group Pnma."]}, "run_times": {"this_property": ["HSE06 single point with band energies (14 atoms, 3×3×3 k-mesh, bands at 3 k-points): 24 s on 16 vCPUs (Intel Xeon).", "r²SCAN single point, 2 runs (14 atoms): 4 s (3×3×3 k-mesh) and 6 s (5×5×5 k-mesh) on 4 vCPUs (Intel Xeon).", "r²SCAN single point with band energies, 2 runs (14 atoms, 3×3×3 k-mesh): 6 s (bands at 10 k-points) and 17 s (bands at 22 k-points) on 4 vCPUs (Intel Xeon).", "r²SCAN+SOC single point with band energies (14 atoms, 3×3×3 k-mesh, with a search for the band edges over many further k-points): 16 s on 16 vCPUs (Intel Xeon).", "Together these used 13 vCPU-minutes.", "Of these, the runs added for a study of the band edges with spin–orbit coupling (methods run: r²SCAN, r²SCAN+SOC) used 6.5 vCPU-minutes.", "A calculation may also rest on runs that weren't added for it."]}}